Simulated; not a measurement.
{"formula": "LaAlO3", "space_group": "R-3c", "property": "a dopant's or impurity's charge states, levels and formation energy", "of": {"defect": "Ta on Al's site"}, "series": ["Guests on Al's site in LaAlO3 (R-3c)", "Ta on Al's site in different crystals"], "results": {"r²SCAN": {"method": {"name": "r²SCAN supercell at one k-point, searched from several starting structures in PBEsol, corrected for its size, and set against HSE06's band edges", "program": "VASP 6.6.1 for the supercells and the alignment of the band edges, and our DFT code for the host's permittivities, gap in HSE06 and competing phases, with our own scripts for the search, the relaxations and the size correction", "known_error": "As it's run here, against 33 measured levels of 4d and 5d metals on a site (21 in Si or Ge), this method was 0.18 eV off on average, or 14% of the gap (35% at worst), and mostly too high, where guessing mid-gap is 26% off. Any that it didn't find in the gap (5) count as at its edge. That passed our mark. The tests of the method as it's run here weren't blind: the calculation, and our rules for which values count, were refined after results on those cases had been seen, though nothing was fitted to them. Formation energies were checked only for 8 interstitial 3d metals in Si, and were 0.43 eV (16%) from measured ones on average, and mostly too low.", "formation_energies": "They are VASP's, all lowered by 0.21 eV, which is our DFT code's difference from it on single points at a charge of +2, each with its own elements. That is because VASP's PAW files here are lighter."}, "values": {"host_band_gap_in_HSE06_eV": 5.32, "stable_charges": [2, 1], "further_charges_may_be_stable": true, "transition_levels": [{"charges": "+2/+1", "above_valence_band_eV": null, "below_conduction_band_eV": null}], "formation_energy_with_fermi_level_at_valence_band_top_eV": {"+2": -6.73, "+1": null}, "formation_energy_with_fermi_level_in_mid_gap_eV": -1.41, "growth_for_these_energies": {"favours_the_defect": "most", "chemical_potentials_from_elements_at_0_K_eV": {"Ta": 0.0, "Al": -1.61}, "in_equilibrium_with": ["elemental Ta", "solid LaTaO₄ from the Materials Project", "solid La₃TaO₇ from the Materials Project"]}, "unpaired_electrons": {"+2": 0, "+1": 1}}, "bader_charges": {"method": "Bader's partition of r²SCAN's density in our DFT code, on VASP's structures and spins, in units of e. They are usually much smaller than formal charges.", "by_the_cell's_charge": {"+2": {"guest": 2.98, "atom_that_it_replaces": 2.6, "nearest_neighbours": [{"element": "O", "count": 6, "mean_charge": -1.43, "in_the_perfect_crystal": -1.58}]}}}, "second_code": {"method": "Our DFT code repeated the stable states in r²SCAN as single points on VASP's structures and spins, with its own PAW files and its own energies of the elements. It then searched each for a lower electronic state, with the spin free and the atoms held. The structures, the band edges, any change in a larger supercell and any hydrogen-like estimate are taken from the first calculation, so those aren't checked. For a localised carrier only the closed shell at its structure was repeated, since its energy is taken from that.", "formation_energy_from_the_elements_in_mid_gap": {"dft_eV": 0.2, "difference_as_percent": -51.5}, "search_by_charge": {"+2": "It found no state more than 0.05 eV lower."}}}, "HSE06": {"method": {"name": "HSE06 supercell at one k-point, with the atoms relaxed from where r²SCAN left them after a search in PBEsol, and corrected for its size", "program": "Our DFT code, after the semilocal runs in VASP 6.6.1, with our own scripts for the search, the relaxations and the size correction", "known_error": "As it's run here, against 33 measured levels of 4d and 5d metals on a site (21 in Si or Ge), this method was 0.12 eV off on average, or 10% of the gap (32% at worst), and mostly too high, where guessing mid-gap is 26% off. Any that it didn't find in the gap (6) count as at its edge. That passed our mark. The tests of the method as it's run here weren't blind: the calculation, and our rules for which values count, were refined after results on those cases had been seen, though nothing was fitted to them."}, "values": {"host_band_gap_eV": 5.48, "stable_charges": [2, 1, 0], "transition_levels": [{"charges": "+2/+1", "above_valence_band_eV": 4.66, "below_conduction_band_eV": 0.82}, {"charges": "+1/0", "above_valence_band_eV": 5.11, "below_conduction_band_eV": 0.37}], "capture_of_a_carrier": {"charge_before": 1, "captures": "hole", "zero_phonon_line_eV": 4.66, "relaxation_energy_eV": 1.06, "mean_phonon_energy_meV": 79, "huang_rhys_factor": 13.4, "classical_barrier_to_nonradiative_capture_eV": 3.06, "emission_peak_if_radiative_eV": 3.6, "emission_width_at_300_K_eV": 0.72}}}, "DD-RSH-CAM": {"method": {"name": "DD-RSH-CAM supercell at one k-point, with the atoms relaxed from where r²SCAN left them after a search in PBEsol, and corrected for its size", "program": "Our DFT code, after the semilocal runs in VASP 6.6.1, with our own scripts for the search, the relaxations and the size correction", "known_error": "As it's run here, against 31 measured levels of 4d and 5d metals on a site (21 in Si or Ge), this method was 0.17 eV off on average, or 13% of the gap (32% at worst), and mostly too high, where guessing mid-gap is 25% off. Any that it didn't find in the gap (6) count as at its edge. That passed our mark. It gave no value for 2 more. The tests of the method as it's run here weren't blind: the calculation, and our rules for which values count, were refined after results on those cases had been seen, though nothing was fitted to them."}, "values": {"host_band_gap_eV": 6.42, "stable_charges": [2, 1, 0, -1], "transition_levels": [{"charges": "+2/+1", "above_valence_band_eV": 5.35, "below_conduction_band_eV": 1.06}, {"charges": "+1/0", "above_valence_band_eV": 5.83, "below_conduction_band_eV": 0.58}, {"charges": "0/-1", "above_valence_band_eV": 6.34, "below_conduction_band_eV": 0.08}]}}}, "formation_energy_from_the_elements_in_mid_gap": {"about": "The guest comes from its element at 0 K, and any atom that it replaces returns to its own, so no compound limits their chemical potentials. The Fermi level is in the middle of HSE06's gap, and each method has its own lowest charge there. The elements have r²SCAN's structures and magnetic orders in each method, but for weak moments and moves worth under 0.05 eV, and any change that r²SCAN found in a larger supercell is added in each. Unless it's noted otherwise, the r²SCAN and rev-vdW-DF2 values are VASP's, shifted by our DFT code's difference from it on single points in r²SCAN. The HSE06 value comes from the same code and supercells as its levels, with no dispersion forces. The rev-vdW-DF2 value comes from single points in VASP on r²SCAN's structures and spins, at each charge within 0.5 eV of the lowest in r²SCAN. HSE06's and rev-vdW-DF2's formation energies haven't been checked against measurements. HSE06's value rests on elemental Ta, and a hybrid is poorly suited to a metal with partly filled d bands. The shift of VASP's values is 0.21 eV downwards.", "r²SCAN": {"program": "VASP, shifted towards our DFT code", "charge": 2, "energy_eV": 0.2}, "HSE06": {"program": "our DFT code", "charge": 2, "energy_eV": 0.25, "by_charge_with_fermi_level_at_valence_band_top_eV": {"+2": -5.23, "+1": -0.57, "0": 4.54}}, "rev-vdW-DF2": {"program": "VASP, shifted towards our DFT code", "charge": 2, "energy_eV": 0.5}, "agreement": {"on_the_sign": "they agree", "spread_eV": 0.3, "spread_as_percent_of_the_mean_size": 95}}, "explaining_quantities": {"about": "These are for the first supercell, and the charges that came out stable, except those whose energy is only an estimate. Each functional relaxes from the last one's structure, and stops once it's predicted to gain under 8 meV more (16 in r²SCAN, after its first step), so distances may be a few hundredths of an Å off its own minimum, or still the last one's. One k-point can split bonds that should be equal, by as much as 6% for a soft centre in a narrow gap, and so a splitting of that size doesn't show a real distortion. A guest's move off its site may be false too. Orbitals are Kohn–Sham ones at the supercell's one k-point, which misses the band edges, and count from that functional's own valence-band top with no correction for the cell's charge, so they aren't transition levels. The nearest atoms needn't all be bonded.", "host_band_edges_on_r²SCAN's_structure_with_the_mean_potentials_aligned": {"r²SCAN": {"valence_band_top_eV": 0.0, "conduction_band_bottom_eV": 4.39}, "HSE06": {"valence_band_top_eV": -0.78, "conduction_band_bottom_eV": 4.54}}, "host_static_permittivity_in_r²SCAN_principal_values": [26.1, 26.1, 29.2], "r²SCAN": {"moments_and_shares": "within VASP's atomic spheres", "nearest_atoms_of_the_replaced_atom_Å": {"O": [1.9, 1.9, 1.9, 1.9, 1.9, 1.9]}, "by_charge": {"+2": {"nearest_atoms_Å": {"O": [1.96, 1.96, 1.96, 1.96, 1.96, 1.96]}, "guest_off_its_site_Å": 0.0, "largest_move_of_a_host_atom_Å": 0.13, "the_cell's_moment_μB": 0, "highest_filled_orbital": {"eV": -0.1, "percent_on_the_guest": 0}, "lowest_empty_orbital": {"eV": 4.26, "percent_on_the_guest": 57}}, "+1": {"is_settled": false, "nearest_atoms_Å": {"O": [1.99, 2.0, 2.0, 2.0, 2.0, 2.0]}, "guest_off_its_site_Å": 0.0, "largest_move_of_a_host_atom_Å": 0.15, "percent_of_the_trapped_carrier_on_the_guest": 64}}}, "HSE06": {"moments_and_shares": "Hirshfeld's and Voronoi's, in our DFT code", "nearest_atoms_of_the_replaced_atom_Å": {"O": [1.9, 1.9, 1.91, 1.91, 1.91, 1.91]}, "by_charge": {"+2": {"nearest_atoms_Å": {"O": [1.95, 1.95, 1.95, 1.95, 1.95, 1.95]}, "guest_off_its_site_Å": 0.0, "largest_move_of_a_host_atom_Å": 0.13, "the_cell's_moment_μB": 0, "highest_filled_orbital": {"eV": -0.1, "percent_on_the_guest": 0}, "lowest_empty_orbital": {"eV": 5.54, "percent_on_the_guest": 42}}, "+1": {"nearest_atoms_Å": {"O": [1.99, 1.99, 1.99, 1.99, 2.0, 2.0]}, "guest_off_its_site_Å": 0.0, "largest_move_of_a_host_atom_Å": 0.15, "the_cell's_moment_μB": 1, "moment_on_the_guest_μB": 0.59, "highest_filled_orbital": {"eV": 4.14, "percent_on_the_guest": 49}, "lowest_empty_orbital": {"eV": 5.85, "percent_on_the_guest": 40}}, "0": {"nearest_atoms_Å": {"O": [2.02, 2.02, 2.05, 2.05, 2.05, 2.05]}, "guest_off_its_site_Å": 0.0, "largest_move_of_a_host_atom_Å": 0.25, "the_cell's_moment_μB": 2, "moment_on_the_guest_μB": 1.13, "highest_filled_orbital": {"eV": 4.51, "percent_on_the_guest": 49}, "lowest_empty_orbital": {"eV": 5.88, "percent_on_the_guest": 1}}}}, "DD-RSH-CAM": {"moments_and_shares": "Hirshfeld's and Voronoi's, in our DFT code", "nearest_atoms_of_the_replaced_atom_Å": {"O": [1.9, 1.9, 1.9, 1.9, 1.91, 1.91]}, "by_charge": {"+2": {"nearest_atoms_Å": {"O": [1.95, 1.95, 1.95, 1.95, 1.95, 1.95]}, "guest_off_its_site_Å": 0.0, "largest_move_of_a_host_atom_Å": 0.14, "the_cell's_moment_μB": 0, "highest_filled_orbital": {"eV": -0.11, "percent_on_the_guest": 0}, "lowest_empty_orbital": {"eV": 6.69, "percent_on_the_guest": 36}}, "+1": {"nearest_atoms_Å": {"O": [1.99, 1.99, 1.99, 1.99, 2.0, 2.0]}, "guest_off_its_site_Å": 0.0, "largest_move_of_a_host_atom_Å": 0.14, "the_cell's_moment_μB": 1, "moment_on_the_guest_μB": 0.61, "highest_filled_orbital": {"eV": 4.4, "percent_on_the_guest": 51}, "lowest_empty_orbital": {"eV": 6.96, "percent_on_the_guest": 1}}, "0": {"nearest_atoms_Å": {"O": [2.02, 2.03, 2.06, 2.06, 2.06, 2.06]}, "guest_off_its_site_Å": 0.0, "largest_move_of_a_host_atom_Å": 0.26, "the_cell's_moment_μB": 2, "moment_on_the_guest_μB": 1.2, "highest_filled_orbital": {"eV": 4.73, "percent_on_the_guest": 52}, "lowest_empty_orbital": {"eV": 6.89, "percent_on_the_guest": 1}}, "-1": {"nearest_atoms_Å": {"O": [2.08, 2.08, 2.09, 2.09, 2.11, 2.11]}, "guest_off_its_site_Å": 0.0, "largest_move_of_a_host_atom_Å": 0.34, "the_cell's_moment_μB": 3, "moment_on_the_guest_μB": 1.67, "highest_filled_orbital": {"eV": 5.09, "percent_on_the_guest": 45}, "lowest_empty_orbital": {"eV": 6.64, "percent_on_the_guest": 1}}}}}, "structure": {"host": {"relaxed_in": "r²SCAN", "relaxed_by": "our DFT code", "cell": {"a": 5.369, "c": 13.111}, "sites": [["La", "6a", 0, 0, 0.25], ["Al", "6b", 0, 0, 0], ["O", "18e", 0.47, 0, 0.25]], "starting_structure": "a measured one from the Crystallography Open Database"}, "defect_in_r²SCAN": {"supercell_vectors_Å": [[-5.369, 3.1, 8.74], [-5.369, -3.1, -8.74], [0.0, -6.199, 8.74]], "the_16_nearest_atoms_from_the_guest_by_charge_Å": {"+2": [["O", -1.48, -0.6, 1.13], ["O", -1.27, 0.98, -1.12], ["O", 1.27, -0.98, 1.12], ["O", 0.22, 1.59, 1.11], ["O", 1.48, 0.6, -1.13], ["O", -0.22, -1.59, -1.11], ["La", 0.0, 0.0, 3.39], ["La", 0.0, 0.0, -3.39], ["La", 2.8, 1.6, 1.13], ["La", 0.02, 3.22, -1.13], ["La", -2.8, -1.6, -1.13], ["La", -2.78, 1.62, 1.13], ["La", 2.78, -1.62, -1.13], ["La", -0.01, -3.22, 1.13], ["Al", 0.01, 3.13, 2.21], ["Al", -2.71, -1.56, 2.21]], "+1, not settled": [["O", -1.31, 1.04, -1.09], ["O", 1.55, 0.59, -1.12], ["O", 1.3, -1.04, 1.1], ["O", -1.55, -0.59, 1.12], ["O", -0.26, -1.66, -1.08], ["O", 0.26, 1.66, 1.09], ["La", 0.0, 0.01, -3.27], ["La", 0.0, 0.0, 3.29], ["La", 0.01, 3.21, -1.1], ["La", 2.79, 1.58, 1.11], ["La", -2.78, -1.59, -1.11], ["La", 2.77, -1.62, -1.11], ["La", -2.78, 1.61, 1.11], ["La", -0.01, -3.22, 1.11], ["Al", -2.71, 1.58, -2.2], ["Al", 2.72, 1.56, -2.2]]}}}, "notes": {"on all the methods": ["Charges from +2 to −2 were calculated, in a supercell of 80 atoms whose images lie 10.7 Å apart. There, at one mean-value k-point, away from Γ, VASP relaxed 32 defect structures with PBEsol, and then, with r²SCAN, the best at each charge that the defect held. A relaxation stops, often at its first step in the second functional, once it is predicted to gain under 4 meV more in the first or 8 meV in the second (16 after its first step), and that gain is counted. One that runs out of steps may have up to 50 meV left. The size correction (after Kumagai and Oba) uses a static permittivity of 26 to 29 by axis. Of the structures in PBEsol, 12 began from random distortions, at charges of +2, 0 and −1. Where PBEsol left other forms near the best there, the lowest few were relaxed in r²SCAN too. That stage found no clearly lower state that is counted.", "With r²SCAN, VASP also ran the states that are stable or nearly so in a larger supercell, of 200 atoms whose images lie 14.2 Å apart, but not every run there finished and came to rest. So they all keep the first cell's energies.", "Only the nearest neighbours are listed, so longer bonds may be left out.", "Every value leaves out spin–orbit coupling, which in r²SCAN hardly changes the host's gap. It is strong in the 5d shell of Ta, so any level or spin that involves that shell is less sure.", "The host was relaxed with its symmetry kept. On a coarser k-mesh that both codes took, VASP's gap with the supercell's PAW files differs from our DFT code's in HSE06 by +0.005 eV (+0.1%), and in DD-RSH-CAM by +0.012 eV (+0.2%).", "DD-RSH-CAM's share of exact exchange comes from the electronic permittivity in r²SCAN, and wasn't made self-consistent. Fitted to the screening in the random-phase approximation on r²SCAN's bands, its inverse range is 1.53 Å⁻¹.", "The search can still miss a lower structure. In 91 settled defects of a random sample, twelve further random starting structures at each charge that they held lowered the least energy at some Fermi level by over 0.1 eV in 11, in r²SCAN's first supercell. The median of those falls was 0.4 eV (17% of the gap), and the largest 1.9 eV. Counting unstable charges too, 27 of 424 states fell by over 0.1 eV. This record's values include no such further random structures.", "To scale any error here, 0.1 eV is 1.9% of this crystal's gap in HSE06. The tests and other runs of ours that the methods' notes cite mostly used earlier builds of the programs."], "on r²SCAN": ["Aligned by the mean electrostatic potential, HSE06's valence-band top lies 0.78 eV below r²SCAN's, and its conduction-band bottom 0.14 eV above r²SCAN's, whose gap is 4.39 eV with the supercell's settings. Unless it is said below, a deep level stays put while those edges move, so its depth changes by that edge's shift.", "It isn't known whether the defect can turn negative.", "At a charge of +2, it has 6 O at 1.96 Å, where Al had 6 O at 1.90 Å. At a charge of +1 the defect has the localised electron. 64% of its orbital is on one Ta. The Ta's 6 bonds to O, of 1.96 Å, lengthen by 0.04 Å.", "The following capture's numbers are only for information, and aren't settled, since the energy of one of its two charges isn't. At a charge of +1 the defect can capture a hole from the valence-band top, which frees 4.01 eV. The atoms then move, by 2.2 amu^½ Å in mass-weighted distance, and give 0.97 eV to phonons, so the emission peaks at 3.04 eV. Of that relaxation, 0.39 eV is the correction for the cell's size, mostly for the ions' polarisation beyond it. The motion and its forces are only those within the cell. By the forces that set off that motion, the phonons' mean energy is 79 meV, and so the Huang–Rhys factor is 12. That makes the band 0.65 eV wide at half its height in the cold, and 0.68 eV at 300 K. The two states' parabolas cross 2.4 eV up, which is the classical barrier to capture without light. Any error in HSE06's gap passes into these energies.", "Where Ta has a partly filled d or f shell, its levels are less sure, since r²SCAN misplaces such a shell. Much of the conduction-band bottom lies on La, whose 4f levels r²SCAN misplaces, so the defect's levels are less sure than usual.", "These further numbers aren't settled. By r²SCAN's own states, at +2, +1, 0, −1 and −2, without the trapped one, (+1/0) lies 0.28 eV below the conduction-band bottom.", "At a charge of +1 the electron settles deeply on Ta, whose empty levels r²SCAN may put far too low, so that charge's energy and levels aren't settled. Whether a charge more negative than +1 is stable isn't known, since that turns on an energy that this method can't give.", "These numbers aren't settled, and are only for information. With the Fermi level at the valence-band top, the formation energy came out at −2.72 eV at a charge of +1, 2.58 eV or less at 0, 8.34 eV at −1 and 14.06 eV at −2. A bound isn't a run's energy, but that of the next charge with a weakly bound carrier added. A localised carrier's energy is from an orbital of the distorted cell without it, and moves with its band edge from r²SCAN to HSE06. Counted from the valence-band top, the runs put the level (+2/+1) at 4.01 eV.", "O₂ is taken as no richer than at 1000 K and 1 bar, and all else is at 0 K. With the Fermi level less than 3.37 eV above the valence-band top its energy is below zero, so it would form until it had pushed the Fermi level back.", "HSE06 often makes so wide a gap too narrow, by a few tenths of an eV or, in the widest, by over 2 eV, so levels may lie further from one edge or both than is given, and one just inside the true gap may be missed. The edges' error also passes into the formation energies of charged states, and of those with a shallow or localised carrier.", "The chemical potentials rest on energies at 0 K in r²SCAN, by our DFT code, of the elements, the host and any competing phases, each relaxed within its symmetry and searched for lower magnetic states in small cells. Those phases were picked from lists of known and predicted crystals by earlier calculations and learned potentials' estimates, so one may have been missed. Unmeasured cells that seem to be only the host with a little of the guest weren't counted."], "on HSE06": ["Our DFT code then relaxed the perfect cell and six of the defect's structures in HSE06, on the same lattice. The perfect cell's atoms moved by up to 0.03 Å, which gained 0.03 eV, and the defect's structures were given the same moves beforehand. The valence-band top and the gap of 5.48 eV are HSE06's by our DFT code for the crystal's own cell, whose atoms were relaxed likewise, but on a k-mesh and with its symmetry kept. That widened the gap by 0.16 eV.", "At each structure's end our DFT code searched for a lower electronic state, with the net spin free. The atoms were held in that search, so it can miss a state that is lower only once they have moved. For the states that count it found none more than 0.03 eV lower.", "As the Fermi level rises through the gap, the defect's charge goes from +2 to +1, then 0. (+2/+1) lies 4.66 eV above the valence-band top and 0.82 eV below the conduction-band bottom. (+1/0) lies 5.11 eV above the valence-band top and 0.37 eV below the conduction-band bottom. No negative state was found to be stable in the gap (though the crossing (0/−1) lies only 0.10 eV inside the conduction band).", "Counting from the valence-band top, the study from r²SCAN's energies, in HSE06's gap of 5.32 eV on r²SCAN's structure, has (+2/+1) at 4.01 eV; (+1/0) not settled. That study's energy at a charge of +1 isn't plain r²SCAN's, whose self-interaction tends to spread a carrier. The trapped electron's energy is taken from its orbital, as calculated in the same structure without that carrier. Not all of that study's levels are settled.", "At a charge of +2, it has 6 O at 1.95 Å, where Al had 6 O at 1.91 Å. At a charge of +1, with one unpaired electron and 59% of the atoms' spin on one Ta, it has 6 O at 1.99 Å, where Al had 6 O at 1.91 Å. At a charge of 0, with two unpaired electrons and 57% of the atoms' spin on one Ta, it has 6 O at 2.02 to 2.05 Å, where Al had 6 O at 1.91 Å.", "The defect's own relaxation in HSE06 gained 0.02 eV at +2, 0.02 eV at +1, 0.02 eV at 0, 0.05 eV at −1 and 0.04 eV at −2. With self-interaction taken out, the study in r²SCAN traps an electron 1.31 eV from the conduction-band bottom, at a charge of +1. Methods can differ by half an eV or more on such a carrier, even on one structure.", "At a charge of +1 the defect can capture a hole from the valence-band top, which frees 4.66 eV. The atoms then move, by 2.2 amu^½ Å in mass-weighted distance, and give 1.06 eV to phonons, so the emission peaks at 3.60 eV. Of that relaxation, 0.42 eV is the correction for the cell's size, mostly for the ions' polarisation beyond it. The motion and its forces are only those within the cell. By the forces that set off that motion, the phonons' mean energy is 79 meV, and so the Huang–Rhys factor is 13. That makes the band 0.68 eV wide at half its height in the cold, and 0.72 eV at 300 K. The two states' parabolas cross 3.1 eV up, which is the classical barrier to capture without light. Any error in HSE06's gap passes into these energies. Stiff modes rule the phonons' mean energy, so the Huang–Rhys factor is a lower bound. This isn't the light of a transition within Ta's own d or f shells, which wasn't calculated. This hybrid's light, as it's calculated here, wasn't checked against measurement.", "Where Ta has a partly filled d or f shell, its levels are less sure, since its starting structures and spins come from semilocal functionals, and a hybrid too can misplace such a shell. Much of the conduction-band bottom lies on La, whose 4f levels r²SCAN misplaces, so the defect's levels are less sure than usual.", "HSE06 often makes so wide a gap too narrow, by a few tenths of an eV or, in the widest, by over 2 eV, so levels may lie further from one edge or both than is given, and one just inside the true gap may be missed."], "on DD-RSH-CAM": ["Our DFT code then relaxed the perfect cell and six of the defect's structures in DD-RSH-CAM, on the same lattice. The perfect cell's atoms moved by up to 0.02 Å, which gained 0.02 eV, and the defect's structures were given the same moves beforehand. The valence-band top and the gap of 6.42 eV are DD-RSH-CAM's by our DFT code for the crystal's own cell, whose atoms were relaxed likewise, but on a k-mesh and with its symmetry kept. That widened the gap by 0.10 eV. DD-RSH-CAM's share of exact exchange falls from 100% at short range to 23% at long range, which is the inverse of the crystal's electronic permittivity, and is half way between at 0.3 Å.", "At each structure's end our DFT code searched for a lower electronic state, with the net spin free. The atoms were held in that search, so it can miss a state that is lower only once they have moved. For the states that count it found none more than 0.03 eV lower.", "Counting from the valence-band top, the study from r²SCAN's energies, in HSE06's gap of 5.3 eV, has (+2/+1) at 4.01 eV; (+1/0) not settled. That puts (+2/+1) 1.31 eV below HSE06's conduction-band bottom. That study's energy at a charge of +1 isn't plain r²SCAN's, whose self-interaction tends to spread a carrier. The trapped electron's energy is taken from its orbital, as calculated in the same structure without that carrier. Not all of that study's levels are settled.", "At a charge of +2, it has 6 O at 1.95 Å, where Al had 6 O at 1.90 Å. At a charge of +1, with one unpaired electron and 61% of the atoms' spin on one Ta, it has 6 O at 1.99 Å, where Al had 6 O at 1.90 Å. At a charge of 0, with two unpaired electrons and 60% of the atoms' spin on one Ta, it has 6 O at 2.02 to 2.06 Å, where Al had 6 O at 1.90 Å. At a charge of −1, with three unpaired electrons and 56% of the atoms' spin on one Ta, it has 6 O at 2.08 to 2.11 Å, where Al had 6 O at 1.90 Å.", "The defect's own relaxation in DD-RSH-CAM gained 0.03 eV at +2, 0.02 eV at +1, 0.04 eV at 0, 0.08 eV at −1 and 0.04 eV at −2. With self-interaction taken out, the study in r²SCAN traps an electron 1.31 eV from the conduction-band bottom, at a charge of +1. Methods can differ by half an eV or more on such a carrier, even on one structure.", "Of that relaxation, 0.42 eV is the correction for the cell's size, mostly for the ions' polarisation beyond it. The motion and its forces are only those within the cell. By the forces that set off that motion, the phonons' mean energy is 83 meV, and so the Huang–Rhys factor is 13. That makes the band 0.70 eV wide at half its height in the cold, and 0.73 eV at 300 K. The two states' parabolas cross 4.3 eV up, which is the classical barrier to capture without light. Any error in DD-RSH-CAM's gap passes into these energies. Stiff modes rule the phonons' mean energy, so the Huang–Rhys factor is a lower bound. This isn't the light of a transition within Ta's own d or f shells, which wasn't calculated. This hybrid's light, as it's calculated here, wasn't checked against measurement.", "Where Ta has a partly filled d or f shell, its levels are less sure, since its starting structures and spins come from semilocal functionals, and a hybrid too can misplace such a shell. Much of the conduction-band bottom lies on La, whose 4f levels r²SCAN misplaces, so the defect's levels are less sure than usual.", "The level (0/−1) lies so near the conduction-band bottom that the charge −1 may not be stable. In our tests on oxides of Zn, Cd or main-group metals, DD-RSH-CAM's gap was usually wider than the measured one, in nine of them by 0.7 eV on average. So this gap may be too wide, and levels may lie nearer one edge or both than is given."]}, "run_times": ["HSE06 single point, with a search for lower states, in our DFT code, 2 runs (80 atoms): 165 to 240 s each on 8 vCPUs (AMD EPYC).", "HSE06 relaxation, with a search for lower states, in our DFT code, 7 runs (80 atoms): 300 to 2,295 s each on 8 vCPUs (AMD EPYC, Intel Xeon).", "HSE06 band edges of the host in our DFT code (10 atoms): 9 s on 16 vCPUs (AMD EPYC).", "HSE06 relaxation of the host's own cell in our DFT code (10 atoms): 35 s on 8 vCPUs (Intel Xeon).", "HSE06 band edges of the host in our DFT code (10 atoms): 36 s on 8 vCPUs (Intel Xeon).", "DD-RSH-CAM single point, with a search for lower states, in our DFT code, 2 runs (80 atoms): 174 to 349 s each on 8 vCPUs (AMD EPYC).", "DD-RSH-CAM relaxation, with a search for lower states, in our DFT code, 7 runs (80 atoms): 354 to 4,438 s each on 8 vCPUs (AMD EPYC, Intel Xeon).", "DD-RSH-CAM band edges of the host in our DFT code (10 atoms): 19 s on 16 vCPUs (AMD EPYC).", "DD-RSH-CAM relaxation of the host's own cell in our DFT code (10 atoms): 54 s on 8 vCPUs (Intel Xeon).", "DD-RSH-CAM band edges of the host in our DFT code (10 atoms): 38 s on 8 vCPUs (AMD EPYC).", "HSE06 single point of a reference in our DFT code, 2 runs (1 atoms): 11 to 27 s each on 8 vCPUs (AMD EPYC).", "r²SCAN single point, with a search for lower states, in our DFT code, 3 runs (80 atoms): 42 to 54 s each on 8 vCPUs (AMD EPYC).", "r²SCAN single point of a reference in our DFT code, 2 runs (1 atoms): 3 to 4 s each on 8 vCPUs (AMD EPYC)."]}